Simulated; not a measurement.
{"formula": "AgSbTe2", "space_group": "R-3m", "property": "electric field gradients and quadrupole couplings", "method": {"name": "r²SCAN+rVV10", "program": "dft", "known_error": "In our tests on 74 crystals, 83 quadrupole couplings of various elements lay typically 10% from the measured ones, and within 25% four times in five, though small ones can be far off."}, "notes": ["The gradients are for atoms at rest. Vzz is the tensor's principal value of largest size. A coupling is the size of eQVzz/h, for the isotope's tabulated quadrupole moment Q (Stone, IAEA, INDC(NDS)-0833, 2021).", "Spin–orbit coupling is left out, which can move the gradients at and beside Sb and Te. In our tests it moved some heavy elements' by next to nothing, and Bi's in Bi₂Se₃ by over half.", "The remaining notes are on the crystal's structure and ground state.", "r²SCAN+rVV10 puts Cu's and Ag's filled d levels too high, so such a compound's gap is typically 0.6 to 1.1 eV too narrow, and can close."], "caution": "Some of these results are doubtful; see the notes after them.", "values": {"sites": {"Ag": {"Vzz_1e21_V_per_m2": 0.42, "asymmetry": 0.0}, "Sb": {"Vzz_1e21_V_per_m2": -0.15, "asymmetry": 0.0, "Vzz_axis": "along c", "isotope": "121Sb", "quadrupole_coupling_size_MHz": 1.99, "highest_NQR_line_MHz": 0.598}, "Te": {"Vzz_1e21_V_per_m2": 1.09, "asymmetry": 0.0}}}, "structure": {"cell": {"a": 4.314, "c": 20.698}, "sites": [["Ag", "3a", 0, 0, 0], ["Sb", "3b", 0, 0, 0.5], ["Te", "6c", 0, 0, 0.2541]], "relaxed_in": "r²SCAN+rVV10", "starting_structure": "a guess, made by putting other elements into another crystal's structure, and relaxing or resizing it with learned potentials"}, "ground_state": {"method": "r²SCAN+rVV10", "program": "dft", "energy_above_hull_meV_per_atom": 11, "magnetic_order": "none"}, "notes_on_the_results": {"notes": ["By Löwdin's projections, Sb's p orbital along the axis of Vzz holds 0.91 electrons, and the two across it 0.92 each on average. These counts move charge from anions to cations, so they compare only between sites with like neighbours, and to about 0.03 electron. In our tests an imbalance of under 0.2 electron followed the gradient poorly.", "At Ag and Te, a coarser mesh of k-points may change the gradient by up to a quarter, or by 0.04 × 10²¹ V/m² where it is small.", "The remaining notes are on the crystal's structure and ground state.", "The crystal's relaxation moved far from the starting structure.", "The crystal's relaxation began in space group C2/c with 16 atoms in the primitive cell, and ended within 0.03 Å of the higher symmetry of space group R-3m."]}, "run_times": {"this_property": ["r²SCAN+rVV10 single point with electric field gradients, 2 runs (4 atoms): 8 s (8,788 k-points) and 8 s (4,000 k-points) on 16 vCPUs (AMD EPYC).", "r²SCAN+rVV10 single point (4 atoms, 2,048 k-points): 28 s on 4 vCPUs (Intel Xeon).", "Together these used 6.1 vCPU-minutes."]}}